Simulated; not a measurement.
{"material": "VNi₃ on ZnSe(001)", "family": "metallic compounds on III–V and II–VI semiconductors", "design": {"semiconductor": "ZnSe", "face": "(001)", "contact": "VNi3"}, "name": "VNi₃ on ZnSe(001)", "semiconductor": "ZnSe", "semiconductor_face": "(001)", "contact": "VNi3", "contact_structure": "relaxed from COD 1537762", "contact_space_group": "I4/mmm", "spin": "none, so any magnetic order is left out", "terminating_element": null, "segregated_element": null, "method": "Periodic cells of alternating semiconductor and contact, each with two interfaces and its own orientation of the contact, which takes the strain. The learned potential PET-MAD chose each cell's endings and arrangement. Our DFT code then relaxed all but the semiconductor's middle in r²SCAN (PAW, 480 eV). A barrier joins r²SCAN's Fermi level to the bulk's HSE06 band edges through the electrostatic potential in that middle, with spin–orbit coupling in the valence edge. It and the interface energy are means of the cell's two interfaces. The interface energy is against the bulk semiconductor and the strained contact, whose strain energy is the learned potential's, at the chemical potentials given, which are in the middle of any range that is left free, and against the pure element for any added atoms. That with no reservoir has each cell at the potentials that favour it least, of those that the two crystals allow. A relaxation has settled once its forces are under 0.12 eV/Å and the next step promises under 0.03 eV, or once they are under 0.35 eV/Å and two steps have gained under 0.03 eV.", "check_against_measurements": {"summary": "This method failed its comparison with measurements on such contacts. Against 47 published barriers of cleanly laid contacts on III–V crystals, nearly all pure metals and two on an antimony-covered face, it was 0.30 eV off (root mean square), and 0.19 eV too low on average. The difference between two contacts on one crystal was 0.22 eV off, which is worse than the 0.17 eV of predicting none, though the difference between two semiconductors under one metal did beat that. These compounds, the ordered alloys and interface energies are unchecked. So these values are this method's, and aren't known to be a real contact's.", "properties": {}}, "notes": ["every interface is clean and at 0 K; the search lets the outer 3 to 4 Å of each crystal mix, which for a reactive metal can take up most or all of the contact, as that may be only 11 Å thick", "the search is short and can miss the lowest arrangement, and the barriers have no image lowering or band bending", "the k-mesh is shifted to leave out the zone's centre, so states at a band's very edge aren't sampled; a negative barrier means that the Fermi level lies in the band, and its size is rough", "VASP supplied the band edges' small steps from the k-mesh to the true extrema, and the spin–orbit shift", "the comparison with measurements above has no II–VI crystal; in a separate one, electron barriers on ZnS, ZnTe and CdTe were nearly 0.4 eV too low"], "caution": "Some of these results are doubtful; see the notes after them.", "electron_barrier_eV": 1.2, "hole_barrier_eV": 1.09, "hse06_band_gap_eV": 2.29, "interface_energy_J_per_m2": 1.34, "interface_energy_with_no_reservoir_J_per_m2": 2.02, "values_are": "means over the cells", "cells_without_a_result": 0, "barrier_standard_error_eV": 0.22, "barrier_standard_error_is": "from these cells' scatter", "chemical_potentials_against_the_elements_eV": {"Zn": -0.85, "Se": -0.85, "V": -0.45, "Ni": -0.15}, "cells": [{"contact_face": "(101)", "contact_strains_percent": [0.9, -1.6], "area_angstrom2": 96.3, "formula": "Ni90Se54V28Zn46", "electron_barrier_eV": 1.41, "hole_barrier_eV": 0.88, "interface_energy_J_per_m2": 1.41, "rough_electron_barriers_at_the_semiconductors_upper_and_lower_faces_from_the_field_in_its_middle_eV": [1.58, 1.25], "k_mesh": [4, 2, 1], "largest_force_eV_per_angstrom": 0.034, "relaxation_settled": true, "thickest_mixed_layer_angstrom": 0.0, "contact_atoms": 118, "contact_atoms_over_3.6_angstrom_from_the_semiconductors": 70, "structure_from_the_learned_potential": {"lattice_angstrom": [[-8.015, 0.0, 0.0], [-4.007, -12.022, 0.0], [-1.342, 1.804, 37.158]], "species": ["Ni", "Ni", "Ni", "Ni", "Ni", "Ni", "Ni", "Ni", "Ni", "Ni", "Ni", "Ni", "Ni", "Ni", "V", "V", "V", "V", "V", "V", "V", "Ni", "Ni", "Ni", "Ni", "Ni", "Ni", "Ni", "Ni", "Ni", "Ni", "Ni", "Ni", "Ni", "Se", "Se", "Se", "Se", "Se", "Se", "Zn", "Zn", "Zn", "Zn", "Zn", "Se", "Se", "Se", "Se", "Se", "Se", "Zn", "Zn", "Zn", "Zn", "Zn", "Zn", "Se", "Se", "Se", "Se", "Se", "Se", "Zn", "Zn", "Zn", "Zn", "Zn", "Zn", "Se", "Se", "Se", "Se", "Se", "Se", "Zn", "Zn", "Zn", "Zn", "Zn", "Zn", "Se", "Se", "Se", "Se", "Se", "Se", "Zn", "Zn", "Zn", "Zn", "Zn", "Zn", "Se", "Se", "Se", "Se", "Se", "Se", "Zn", "Zn", "Zn", "Zn", "Zn", "Zn", "Se", "Se", "Se", "Se", "Se", "Se", "Zn", "Zn", "Zn", "Zn", "Zn", "Zn", "Se", "Se", "Se", "Se", "Se", "Se", "Zn", "Zn", "Zn", "Zn", "Zn", "Se", "Se", "Se", "Se", "Se", "Se", "Ni", "Ni", "Ni", "Ni", "Ni", "Ni", "Ni", "Ni", "Ni", "Ni", "Ni", "Ni", "Ni", "Ni", "V", "V", "V", "V", "V", "V", "V", "Ni", "Ni", "Ni", "Ni", "Ni", "Ni", "Ni", "Ni", "Ni", "Ni", "Ni", "Ni", "Ni", "Ni", "Ni", "Ni", "Ni", "Ni", "Ni", "Ni", "Ni", "V", "V", "V", "V", "V", "V", "V", "Ni", "Ni", "Ni", "Ni", "Ni", "Ni", "Ni", "Ni", "Ni", "Ni", "Ni", "Ni", "Ni", "Ni", "Ni", "Ni", "Ni", "Ni", "Ni", "Ni", "Ni", "V", "V", "V", "V", "V", "V", "V", "Ni", "Ni", "Ni", "Ni", "Ni", "Ni", "Ni"], "cartesian_positions_angstrom": [[-4.136, -10.236, -15.297], [-8.145, -1.648, -15.294], [-4.142, -3.37, -15.296], [-4.136, -6.812, -15.293], [-8.142, -11.94, -15.291], [-8.139, -5.097, -15.281], [-8.139, -8.523, -15.277], [-1.747, -3.371, -14.528], [-5.758, -8.526, -14.52], [-5.762, -1.653, -14.516], [-5.76, -5.093, -14.511], [-5.753, -11.946, -14.502], [-9.767, -6.815, -14.507], [-9.762, -10.229, -14.504], [-3.344, -8.542, -13.784], [-3.336, -5.082, -13.772], [-7.336, -6.806, -13.768], [-3.326, -1.649, -13.765], [-7.344, -3.354, -13.768], [-7.325, -10.237, -13.751], [-11.384, -11.956, -13.72], [-9.012, -11.972, -12.962], [-8.998, -5.053, -12.953], [-4.982, -6.85, -12.95], [-4.987, -3.389, -12.947], [-4.977, -10.264, -12.932], [-0.974, -1.6, -12.936], [-8.936, -8.499, -12.92], [-2.621, -3.344, -12.138], [-6.678, -11.946, -12.12], [-10.6, -10.328, -12.089], [-2.622, -6.792, -12.084], [-6.605, -1.594, -12.08], [-6.623, -5.131, -12.073], [-8.268, -10.232, -11.427], [-4.087, -8.67, -11.401], [-8.3, -6.733, -11.397], [-8.187, -3.222, -11.387], [-4.236, -1.675, -11.376], [-4.267, -5.164, -11.371], [-4.401, -11.943, -11.1], [-10.254, -10.072, -9.682], [-6.192, -5.976, -9.613], [-6.274, -1.948, -9.668], [-2.145, -6.073, -9.586], [-1.72, -0.034, -8.838], [-6.08, -8.094, -8.596], [-2.076, -3.943, -8.588], [-6.087, -3.939, -8.344], [-10.08, -8.102, -8.324], [-5.925, 0.004, -8.318], [-7.664, -12.012, -7.283], [-4.088, -12.016, -7.087], [-4.197, -8.009, -7.056], [-7.931, -8.024, -7.04], [-3.938, -3.997, -7.044], [-8.203, -4.007, -7.05], [-8.028, -6.012, -5.653], [-8.03, -1.998, -5.656], [-4.024, -6.007, -5.654], [-3.968, -1.944, -5.719], [-7.973, -10.075, -5.712], [-4.025, -10.018, -5.656], [-6.011, -10.018, -4.25], [-6.011, -6.011, -4.25], [-10.018, -10.018, -4.25], [-2.004, -6.011, -4.25], [-2.004, -2.004, -4.25], [-6.011, -2.004, -4.25], [-6.011, -8.014, -2.834], [-6.011, -4.007, -2.834], [-10.018, -8.014, -2.834], [-2.004, -4.007, -2.834], [-2.004, 0.0, -2.834], [-6.011, 0.0, -2.834], [0.0, 0.0, -1.417], [-4.007, -8.014, -1.417], [-4.007, 0.0, -1.417], [-8.014, -8.014, -1.417], [-8.014, -4.007, -1.417], [-4.007, -4.007, -1.417], [-4.007, -10.018, 0.0], [-4.007, -6.011, 0.0], [-8.014, -10.018, 0.0], [-8.014, -6.011, 0.0], [-8.014, -2.004, 0.0], [-4.007, -2.004, 0.0], [-6.011, -2.004, 1.417], [-10.018, -10.018, 1.417], [-2.004, -2.004, 1.417], [-6.011, -10.018, 1.417], [-6.011, -6.011, 1.417], [-2.004, -6.011, 1.417], [-6.011, 0.0, 2.834], [-10.018, -8.014, 2.834], [-2.004, 0.0, 2.834], [-6.011, -8.014, 2.834], [-6.011, -4.007, 2.834], [-2.004, -4.007, 2.834], [-4.007, -4.007, 4.25], [-4.007, 0.0, 4.25], [-8.014, -4.007, 4.25], [0.0, 0.0, 4.25], [-4.007, -8.014, 4.25], [-8.014, -8.014, 4.25], [-4.026, -2.009, 5.653], [-7.999, -10.018, 5.638], [-8.039, -2.003, 5.671], [-3.986, -10.017, 5.672], [-4.016, -6.017, 5.689], [-8.027, -5.999, 5.678], [-6.03, -1.864, 7.074], [-6.007, -10.165, 7.063], [-2.035, -1.881, 7.088], [-6.032, -5.994, 7.087], [-10.03, -6.095, 7.122], [-9.98, -10.033, 7.117], [-2.085, -3.976, 8.478], [-5.966, -8.067, 8.463], [-6.041, -3.964, 8.49], [-9.698, -8.036, 8.521], [-9.834, -11.999, 8.544], [-2.192, 0.0, 8.584], [-12.008, -12.008, 9.432], [-3.783, -8.017, 9.527], [-8.078, -4.025, 9.806], [-4.058, -3.916, 9.902], [-6.636, -8.286, 10.759], [-4.087, -10.034, 11.058], [-8.072, -1.922, 11.104], [-4.084, -6.091, 11.133], [-8.194, -6.015, 11.303], [-4.244, -1.86, 11.51], [-8.411, -10.17, 11.603], [-6.048, -10.135, 12.344], [-6.06, -6.541, 12.388], [-2.015, -1.666, 12.393], [-2.096, -5.104, 12.404], [-6.102, -3.174, 12.417], [-10.121, -8.528, 12.433], [-10.111, -11.862, 12.453], [-7.694, -8.415, 13.151], [-7.69, -11.897, 13.163], [-3.709, -3.339, 13.24], [-7.731, -4.907, 13.261], [-3.741, -6.773, 13.282], [-3.76, -10.191, 13.293], [-7.75, -1.518, 13.309], [-9.336, -6.733, 13.932], [-5.339, -8.426, 13.941], [-5.337, -1.566, 13.974], [-5.33, -11.885, 13.979], [-1.332, -3.298, 13.988], [-5.329, -4.951, 13.998], [-9.36, -10.161, 13.997], [-6.929, -6.727, 14.75], [-6.923, -10.166, 14.748], [-2.92, -1.554, 14.772], [-2.922, -5.001, 14.788], [-6.931, -3.274, 14.814], [-2.928, -8.439, 14.802], [-10.935, -11.872, 14.827], [-8.539, -8.432, 15.528], [-8.537, -11.872, 15.545], [-4.548, -10.151, 15.572], [-8.545, -5.004, 15.571], [-4.548, -6.724, 15.571], [-4.532, -3.275, 15.578], [-8.555, -1.559, 15.593], [-10.161, -10.149, 16.362], [-6.161, -11.865, 16.34], [-6.149, -1.564, 16.36], [-2.151, -3.279, 16.344], [-6.158, -5.009, 16.341], [-10.157, -6.719, 16.331], [-6.162, -8.442, 16.32], [-7.78, -10.149, 17.117], [-11.788, -11.866, 17.149], [-3.77, -1.562, 17.139], [-7.78, -3.284, 17.144], [-3.771, -5.01, 17.133], [-7.78, -6.722, 17.125], [-3.773, -8.437, 17.138], [-9.39, -8.434, 17.912], [-5.391, -10.15, 17.918], [-9.391, -11.867, 17.921], [-1.384, -1.563, 17.927], [-5.387, -3.288, 17.923], [-9.396, -5.004, 17.918], [-5.391, -6.724, 17.916], [-11.02, -10.148, 18.718], [-7.012, -11.863, 18.706], [-7.01, -1.563, 18.712], [-3.005, -3.285, 18.707], [-7.013, -5.004, 18.704], [-3.002, -6.72, 18.698], [-7.013, -8.436, 18.696], [-8.634, -10.149, 19.491], [-4.63, -11.865, 19.503], [-4.626, -1.565, 19.499], [-8.638, -3.285, 19.499], [-4.628, -5.006, 19.494], [-8.635, -6.72, 19.496], [-4.63, -8.436, 19.496], [-6.25, -10.15, 20.278], [-10.254, -11.866, 20.277], [-2.24, -1.562, 20.279], [-6.246, -3.286, 20.275], [-2.238, -5.006, 20.277], [-6.246, -6.723, 20.272], [-10.251, -8.436, 20.275], [-7.857, -8.437, 21.056], [-3.856, -10.147, 21.081], [-7.861, -11.864, 21.062], [-7.86, -1.568, 21.059], [-3.851, -3.292, 21.063], [-7.86, -5.003, 21.059], [-3.843, -6.723, 21.052]]}, "structure_relaxed_in_r2scan": {"lattice_angstrom": [[-8.015, 0.0, 0.0], [-4.007, -12.022, 0.0], [-1.341, 1.8, 37.169]], "species": ["Ni", "Ni", "Ni", "Ni", "Ni", "Ni", "Ni", "Ni", "Ni", "Ni", "Ni", "Ni", "Ni", "Ni", "V", "V", "V", "V", "V", "V", "V", "Ni", "Ni", "Ni", "Ni", "Ni", "Ni", "Ni", "Ni", "Ni", "Ni", "Ni", "Ni", "Ni", "Se", "Se", "Se", "Se", "Se", "Se", "Zn", "Zn", "Zn", "Zn", "Zn", "Se", "Se", "Se", "Se", "Se", "Se", "Zn", "Zn", "Zn", "Zn", "Zn", "Zn", "Se", "Se", "Se", "Se", "Se", "Se", "Zn", "Zn", "Zn", "Zn", "Zn", "Zn", "Se", "Se", "Se", "Se", "Se", "Se", "Zn", "Zn", "Zn", "Zn", "Zn", "Zn", "Se", "Se", "Se", "Se", "Se", "Se", "Zn", "Zn", "Zn", "Zn", "Zn", "Zn", "Se", "Se", "Se", "Se", "Se", "Se", "Zn", "Zn", "Zn", "Zn", "Zn", "Zn", "Se", "Se", "Se", "Se", "Se", "Se", "Zn", "Zn", "Zn", "Zn", "Zn", "Zn", "Se", "Se", "Se", "Se", "Se", "Se", "Zn", "Zn", "Zn", "Zn", "Zn", "Se", "Se", "Se", "Se", "Se", "Se", "Ni", "Ni", "Ni", "Ni", "Ni", "Ni", "Ni", "Ni", "Ni", "Ni", "Ni", "Ni", "Ni", "Ni", "V", "V", "V", "V", "V", "V", "V", "Ni", "Ni", "Ni", "Ni", "Ni", "Ni", "Ni", "Ni", "Ni", "Ni", "Ni", "Ni", "Ni", "Ni", "Ni", "Ni", "Ni", "Ni", "Ni", "Ni", "Ni", "V", "V", "V", "V", "V", "V", "V", "Ni", "Ni", "Ni", "Ni", "Ni", "Ni", "Ni", "Ni", "Ni", "Ni", "Ni", "Ni", "Ni", "Ni", "Ni", "Ni", "Ni", "Ni", "Ni", "Ni", "Ni", "V", "V", "V", "V", "V", "V", "V", "Ni", "Ni", "Ni", "Ni", "Ni", "Ni", "Ni"], "cartesian_positions_angstrom": [[-4.13, -10.239, -15.304], [-8.141, -1.646, -15.299], [-4.138, -3.367, -15.297], [-4.132, -6.809, -15.297], [-8.132, -11.936, -15.287], [-8.131, -5.102, -15.282], [-8.134, -8.524, -15.287], [-1.741, -3.371, -14.525], [-5.751, -8.522, -14.508], [-5.76, -1.644, -14.496], [-5.753, -5.094, -14.496], [-5.75, -11.944, -14.493], [-9.76, -6.809, -14.501], [-9.76, -10.24, -14.495], [-3.331, -8.533, -13.797], [-3.341, -5.074, -13.778], [-7.34, -6.822, -13.777], [-3.319, -1.642, -13.778], [-7.345, -3.36, -13.787], [-7.32, -10.233, -13.763], [-11.4, -11.954, -13.714], [-9.012, -11.973, -12.933], [-8.99, -5.061, -12.943], [-4.972, -6.862, -12.944], [-4.982, -3.375, -12.936], [-4.963, -10.236, -12.936], [-0.963, -1.608, -12.936], [-8.952, -8.51, -12.923], [-2.606, -3.331, -12.152], [-6.658, -11.936, -12.122], [-10.618, -10.326, -12.085], [-2.614, -6.8, -12.08], [-6.632, -1.585, -12.074], [-6.621, -5.122, -12.078], [-8.261, -10.228, -11.436], [-4.092, -8.672, -11.394], [-8.295, -6.739, -11.384], [-8.206, -3.222, -11.388], [-4.241, -1.674, -11.382], [-4.294, -5.19, -11.351], [-4.379, -11.944, -11.091], [-10.277, -10.093, -9.681], [-6.203, -5.968, -9.603], [-6.316, -1.924, -9.666], [-2.155, -6.084, -9.581], [-1.696, -0.039, -8.853], [-6.081, -8.099, -8.603], [-2.082, -3.945, -8.591], [-6.097, -3.93, -8.347], [-10.082, -8.109, -8.326], [-5.905, 0.004, -8.307], [-7.646, -12.015, -7.273], [-4.076, -12.016, -7.083], [-4.207, -8.008, -7.055], [-7.925, -8.027, -7.037], [-3.94, -3.997, -7.041], [-8.214, -4.009, -7.046], [-8.03, -6.015, -5.653], [-8.03, -1.997, -5.656], [-4.025, -6.007, -5.654], [-3.965, -1.945, -5.715], [-7.97, -10.077, -5.708], [-4.024, -10.018, -5.656], [-6.011, -10.018, -4.25], [-6.011, -6.011, -4.25], [-10.018, -10.018, -4.25], [-2.004, -6.011, -4.25], [-2.004, -2.004, -4.25], [-6.011, -2.004, -4.25], [-6.011, -8.014, -2.834], [-6.011, -4.007, -2.834], [-10.018, -8.014, -2.834], [-2.004, -4.007, -2.834], [-2.004, 0.0, -2.834], [-6.011, 0.0, -2.834], [0.0, 0.0, -1.417], [-4.007, -8.014, -1.417], [-4.007, 0.0, -1.417], [-8.014, -8.014, -1.417], [-8.014, -4.007, -1.417], [-4.007, -4.007, -1.417], [-4.007, -10.018, 0.0], [-4.007, -6.011, 0.0], [-8.014, -10.018, 0.0], [-8.014, -6.011, 0.0], [-8.014, -2.004, 0.0], [-4.007, -2.004, 0.0], [-6.011, -2.004, 1.417], [-10.018, -10.018, 1.417], [-2.004, -2.004, 1.417], [-6.011, -10.018, 1.417], [-6.011, -6.011, 1.417], [-2.004, -6.011, 1.417], [-6.011, 0.0, 2.834], [-10.018, -8.014, 2.834], [-2.004, 0.0, 2.834], [-6.011, -8.014, 2.834], [-6.011, -4.007, 2.834], [-2.004, -4.007, 2.834], [-4.007, -4.007, 4.25], [-4.007, 0.0, 4.25], [-8.014, -4.007, 4.25], [0.0, 0.0, 4.25], [-4.007, -8.014, 4.25], [-8.014, -8.014, 4.25], [-4.021, -2.006, 5.645], [-7.992, -10.017, 5.638], [-8.036, -2.0, 5.665], [-3.977, -10.017, 5.671], [-4.011, -6.017, 5.68], [-8.019, -5.998, 5.667], [-6.026, -1.838, 7.054], [-5.996, -10.166, 7.056], [-2.03, -1.868, 7.074], [-6.025, -5.985, 7.073], [-10.023, -6.108, 7.1], [-9.976, -10.032, 7.111], [-2.082, -3.979, 8.44], [-5.954, -8.054, 8.452], [-6.04, -3.942, 8.457], [-9.68, -8.035, 8.514], [-9.824, -11.992, 8.547], [-2.186, 0.004, 8.578], [-12.003, -12.017, 9.439], [-3.768, -7.978, 9.517], [-8.076, -4.039, 9.768], [-4.052, -3.9, 9.854], [-6.594, -8.288, 10.757], [-4.048, -10.01, 11.064], [-8.06, -1.945, 11.099], [-4.091, -6.054, 11.128], [-8.186, -5.992, 11.277], [-4.227, -1.868, 11.508], [-8.39, -10.172, 11.624], [-6.041, -10.12, 12.344], [-6.071, -6.543, 12.395], [-2.01, -1.677, 12.389], [-2.096, -5.126, 12.413], [-6.109, -3.158, 12.437], [-10.142, -8.566, 12.448], [-10.12, -11.844, 12.487], [-7.707, -8.428, 13.151], [-7.684, -11.891, 13.161], [-3.712, -3.326, 13.246], [-7.75, -4.915, 13.266], [-3.763, -6.778, 13.277], [-3.798, -10.205, 13.308], [-7.772, -1.509, 13.31], [-9.363, -6.744, 13.945], [-5.353, -8.424, 13.949], [-5.356, -1.559, 13.989], [-5.335, -11.895, 14.001], [-1.342, -3.302, 13.991], [-5.345, -4.946, 13.998], [-9.387, -10.162, 14.021], [-6.949, -6.722, 14.743], [-6.94, -10.166, 14.743], [-2.937, -1.56, 14.772], [-2.938, -5.01, 14.79], [-6.942, -3.27, 14.819], [-2.941, -8.449, 14.808], [-10.943, -11.872, 14.848], [-8.548, -8.435, 15.544], [-8.549, -11.873, 15.567], [-4.561, -10.153, 15.59], [-8.556, -5.011, 15.578], [-4.558, -6.726, 15.576], [-4.541, -3.278, 15.59], [-8.562, -1.568, 15.602], [-10.171, -10.15, 16.373], [-6.177, -11.869, 16.346], [-6.158, -1.567, 16.369], [-2.164, -3.284, 16.347], [-6.17, -5.009, 16.343], [-10.171, -6.724, 16.337], [-6.18, -8.438, 16.321], [-7.78, -10.152, 17.133], [-11.797, -11.867, 17.16], [-3.772, -1.564, 17.152], [-7.787, -3.293, 17.149], [-3.777, -5.007, 17.138], [-7.784, -6.726, 17.132], [-3.784, -8.432, 17.144], [-9.397, -8.435, 17.915], [-5.392, -10.149, 17.926], [-9.398, -11.868, 17.927], [-1.386, -1.568, 17.935], [-5.392, -3.29, 17.929], [-9.402, -5.006, 17.92], [-5.394, -6.723, 17.922], [-11.018, -10.151, 18.729], [-7.009, -11.866, 18.712], [-7.008, -1.568, 18.721], [-3.003, -3.289, 18.714], [-7.013, -5.009, 18.71], [-3.002, -6.723, 18.706], [-7.011, -8.439, 18.703], [-8.63, -10.151, 19.502], [-4.624, -11.869, 19.519], [-4.622, -1.567, 19.51], [-8.635, -3.289, 19.512], [-4.624, -5.009, 19.508], [-8.633, -6.723, 19.503], [-4.624, -8.437, 19.512], [-6.239, -10.152, 20.281], [-10.248, -11.869, 20.279], [-2.234, -1.565, 20.278], [-6.24, -3.288, 20.275], [-2.232, -5.006, 20.273], [-6.243, -6.724, 20.272], [-10.243, -8.439, 20.278], [-7.85, -8.438, 21.07], [-3.847, -10.151, 21.099], [-7.854, -11.864, 21.079], [-7.853, -1.571, 21.081], [-3.848, -3.292, 21.08], [-7.855, -5.005, 21.074], [-3.838, -6.723, 21.072]]}}, {"contact_face": "(001)", "contact_strains_percent": [2.7, 2.7], "area_angstrom2": 64.2, "formula": "Ni70Se36V20Zn31", "electron_barrier_eV": 0.98, "hole_barrier_eV": 1.31, "interface_energy_J_per_m2": 1.26, "rough_electron_barriers_at_the_semiconductors_upper_and_lower_faces_from_the_field_in_its_middle_eV": [1.25, 0.71], "k_mesh": [4, 4, 1], "largest_force_eV_per_angstrom": 0.115, "relaxation_settled": true, "thickest_mixed_layer_angstrom": 0.0, "contact_atoms": 90, "contact_atoms_over_3.6_angstrom_from_the_semiconductors": 63, "structure_from_the_learned_potential": {"lattice_angstrom": [[8.015, 0.0, 0.0], [0.0, 8.015, 0.0], [-2.037, 2.967, 40.037]], "species": ["V", "V", "Ni", "Ni", "Ni", "V", "V", "Ni", "Ni", "V", "Ni", "Ni", "Ni", "Ni", "Ni", "Ni", "Ni", "Ni", "Ni", "Ni", "Se", "Se", "Se", "Se", "Zn", "Zn", "Zn", "Zn", "Se", "Se", "Se", "Se", "Zn", "Zn", "Zn", "Zn", "Se", "Se", "Se", "Se", "Zn", "Zn", "Zn", "Zn", "Se", "Se", "Se", "Se", "Zn", "Zn", "Zn", "Zn", "Se", "Se", "Se", "Se", "Zn", "Zn", "Zn", "Zn", "Se", "Se", "Se", "Se", "Zn", "Zn", "Zn", "Zn", "Se", "Se", "Se", "Se", "Zn", "Zn", "Zn", "Zn", "Se", "Se", "Se", "Se", "Zn", "Zn", "Zn", "Se", "Se", "Se", "Se", "Ni", "Ni", "Ni", "Ni", "Ni", "Ni", "Ni", "Ni", "Ni", "Ni", "Ni", "Ni", "Ni", "Ni", "Ni", "V", "V", "V", "V", "V", "Ni", "Ni", "Ni", "Ni", "Ni", "Ni", "Ni", "Ni", "Ni", "Ni", "V", "V", "V", "V", "V", "Ni", "Ni", "Ni", "Ni", "Ni", "Ni", "Ni", "Ni", "Ni", "Ni", "Ni", "Ni", "Ni", "Ni", "Ni", "V", "V", "V", "V", "V", "Ni", "Ni", "Ni", "Ni", "Ni", "Ni", "Ni", "Ni", "Ni", "Ni", "Ni", "Ni", "Ni", "Ni", "Ni"], "cartesian_positions_angstrom": [[4.408, 7.426, -14.895], [7.59, 1.014, -14.887], [1.987, 0.2, -14.87], [0.39, 3.44, -14.863], [6.797, 6.609, -14.863], [1.199, 5.816, -14.88], [2.777, 2.625, -14.872], [3.614, 4.976, -14.847], [5.19, 1.879, -14.837], [6.001, 4.217, -14.855], [3.544, 0.995, -13.266], [5.985, 0.221, -13.263], [0.424, 7.417, -13.237], [5.242, 5.86, -13.225], [1.159, 1.746, -13.225], [2.823, 6.664, -13.222], [1.984, 4.209, -13.215], [6.799, 2.587, -13.214], [7.654, 4.996, -13.182], [4.362, 3.447, -13.061], [3.784, 5.423, -11.447], [0.163, 2.61, -11.29], [4.213, 1.837, -11.27], [7.856, 6.356, -11.274], [5.823, 5.986, -9.974], [2.156, 2.017, -9.93], [1.831, 5.969, -9.898], [6.23, 1.968, -9.894], [2.017, 8.009, -8.549], [6.007, 4.008, -8.52], [5.996, 7.978, -8.519], [2.014, 4.0, -8.469], [0.006, 7.985, -7.105], [4.002, 0.025, -7.084], [8.005, 3.998, -7.074], [4.025, 4.03, -7.067], [4.011, 6.034, -5.675], [4.005, 2.018, -5.674], [0.003, 6.001, -5.675], [-0.006, 1.979, -5.691], [6.011, 2.004, -4.25], [6.011, 6.011, -4.25], [2.004, 2.004, -4.25], [2.004, 6.011, -4.25], [6.011, 4.007, -2.834], [6.011, 8.014, -2.834], [2.004, 4.007, -2.834], [2.004, 8.014, -2.834], [0.0, 8.014, -1.417], [0.0, 4.007, -1.417], [4.007, 8.014, -1.417], [4.007, 4.007, -1.417], [0.0, 2.004, 0.0], [0.0, 6.011, 0.0], [4.007, 2.004, 0.0], [4.007, 6.011, 0.0], [2.004, 6.011, 1.417], [2.004, 2.004, 1.417], [6.011, 6.011, 1.417], [6.011, 2.004, 1.417], [2.004, 8.014, 2.834], [2.004, 4.007, 2.834], [6.011, 8.014, 2.834], [6.011, 4.007, 2.834], [4.007, 4.007, 4.25], [4.007, 8.014, 4.25], [0.0, 4.007, 4.25], [0.0, 0.0, 4.25], [4.016, 6.008, 5.655], [4.031, 2.007, 5.678], [-0.029, 5.99, 5.668], [-0.019, 2.025, 5.68], [1.996, 6.048, 7.061], [2.003, 2.013, 7.085], [5.987, 6.044, 7.097], [6.013, 1.944, 7.129], [2.349, 4.042, 8.428], [6.134, 7.98, 8.531], [1.717, 0.018, 8.492], [6.007, 3.998, 8.754], [3.909, 7.85, 9.126], [0.245, 4.311, 9.301], [5.545, 3.962, 11.257], [0.636, 5.545, 11.496], [2.434, 2.38, 11.546], [7.171, 0.895, 11.552], [3.991, 7.117, 11.552], [2.344, 6.37, 13.034], [7.955, 7.199, 13.042], [1.557, 3.984, 13.042], [5.577, 7.998, 13.042], [4.781, 5.541, 13.044], [3.993, 3.19, 13.047], [7.13, 4.77, 13.057], [3.171, 0.768, 13.064], [6.354, 2.419, 13.063], [0.774, 1.589, 13.071], [5.563, 3.989, 14.724], [7.175, 0.759, 14.728], [0.775, 5.595, 14.729], [3.96, 7.192, 14.728], [2.356, 2.382, 14.734], [3.173, 4.78, 14.765], [6.364, 6.372, 14.767], [7.956, 3.192, 14.77], [4.77, 1.593, 14.771], [1.56, 7.983, 14.78], [3.964, 3.182, 16.481], [0.754, 1.576, 16.479], [5.566, 7.988, 16.477], [2.366, 6.387, 16.485], [7.172, 4.786, 16.48], [1.56, 3.983, 16.481], [6.369, 2.378, 16.477], [3.161, 0.779, 16.481], [7.972, 7.183, 16.485], [4.764, 5.587, 16.482], [3.964, 7.189, 18.224], [0.757, 5.584, 18.224], [5.566, 3.982, 18.225], [2.359, 2.379, 18.221], [7.168, 0.776, 18.222], [3.163, 4.784, 18.223], [7.971, 3.182, 18.22], [4.767, 1.58, 18.22], [1.56, 7.992, 18.22], [6.368, 6.387, 18.222], [4.765, 5.584, 19.954], [1.558, 3.98, 19.956], [6.368, 2.379, 19.956], [3.162, 0.778, 19.954], [7.97, 7.188, 19.954], [2.36, 6.386, 19.954], [7.169, 4.782, 19.957], [3.963, 3.18, 19.956], [0.758, 1.578, 19.956], [5.567, 7.99, 19.955], [4.763, 1.578, 21.693], [1.56, 7.988, 21.688], [6.366, 6.386, 21.691], [3.16, 4.785, 21.69], [7.972, 3.18, 21.696], [3.964, 7.189, 21.684], [0.758, 5.585, 21.686], [5.566, 3.984, 21.689], [2.361, 2.38, 21.692], [7.171, 0.777, 21.688], [5.563, 7.991, 23.421], [2.361, 6.386, 23.417], [7.169, 4.788, 23.425], [3.958, 3.19, 23.425], [0.762, 1.564, 23.427], [3.159, 0.768, 23.422], [7.974, 7.186, 23.418], [4.765, 5.592, 23.422], [1.563, 3.988, 23.43], [6.363, 2.375, 23.42]]}, "structure_relaxed_in_r2scan": {"lattice_angstrom": [[8.015, 0.0, 0.0], [0.0, 8.015, 0.0], [-2.036, 2.989, 40.008]], "species": ["V", "V", "Ni", "Ni", "Ni", "V", "V", "Ni", "Ni", "V", "Ni", "Ni", "Ni", "Ni", "Ni", "Ni", "Ni", "Ni", "Ni", "Ni", "Se", "Se", "Se", "Se", "Zn", "Zn", "Zn", "Zn", "Se", "Se", "Se", "Se", "Zn", "Zn", "Zn", "Zn", "Se", "Se", "Se", "Se", "Zn", "Zn", "Zn", "Zn", "Se", "Se", "Se", "Se", "Zn", "Zn", "Zn", "Zn", "Se", "Se", "Se", "Se", "Zn", "Zn", "Zn", "Zn", "Se", "Se", "Se", "Se", "Zn", "Zn", "Zn", "Zn", "Se", "Se", "Se", "Se", "Zn", "Zn", "Zn", "Zn", "Se", "Se", "Se", "Se", "Zn", "Zn", "Zn", "Se", "Se", "Se", "Se", "Ni", "Ni", "Ni", "Ni", "Ni", "Ni", "Ni", "Ni", "Ni", "Ni", "Ni", "Ni", "Ni", "Ni", "Ni", "V", "V", "V", "V", "V", "Ni", "Ni", "Ni", "Ni", "Ni", "Ni", "Ni", "Ni", "Ni", "Ni", "V", "V", "V", "V", "V", "Ni", "Ni", "Ni", "Ni", "Ni", "Ni", "Ni", "Ni", "Ni", "Ni", "Ni", "Ni", "Ni", "Ni", "Ni", "V", "V", "V", "V", "V", "Ni", "Ni", "Ni", "Ni", "Ni", "Ni", "Ni", "Ni", "Ni", "Ni", "Ni", "Ni", "Ni", "Ni", "Ni"], "cartesian_positions_angstrom": [[4.412, 7.406, -14.889], [7.592, 0.986, -14.875], [1.988, 0.185, -14.848], [0.405, 3.428, -14.816], [6.794, 6.554, -14.832], [1.184, 5.793, -14.857], [2.788, 2.594, -14.848], [3.604, 4.942, -14.809], [5.195, 1.867, -14.82], [6.008, 4.192, -14.852], [3.556, 0.977, -13.247], [5.982, 0.187, -13.261], [0.42, 7.387, -13.238], [5.226, 5.836, -13.185], [1.171, 1.713, -13.194], [2.813, 6.652, -13.206], [1.992, 4.192, -13.146], [6.791, 2.547, -13.19], [7.619, 4.972, -13.104], [4.378, 3.402, -13.02], [3.718, 5.312, -11.514], [0.217, 2.822, -11.373], [4.207, 1.785, -11.236], [7.871, 6.44, -11.232], [5.821, 5.978, -10.036], [2.153, 2.018, -9.94], [1.808, 5.97, -9.872], [6.259, 2.024, -9.959], [2.017, 8.021, -8.537], [6.006, 4.03, -8.538], [6.001, 8.005, -8.56], [2.013, 3.996, -8.456], [-0.011, 7.985, -7.119], [4.022, 0.045, -7.101], [7.998, 4.006, -7.077], [4.029, 4.036, -7.068], [4.014, 6.048, -5.678], [4.009, 2.026, -5.668], [0.001, 6.008, -5.671], [-0.01, 1.982, -5.691], [6.011, 2.004, -4.25], [6.011, 6.011, -4.25], [2.004, 2.004, -4.25], [2.004, 6.011, -4.25], [6.011, 4.007, -2.834], [6.011, 8.014, -2.834], [2.004, 4.007, -2.834], [2.004, 8.014, -2.834], [0.0, 8.014, -1.417], [0.0, 4.007, -1.417], [4.007, 8.014, -1.417], [4.007, 4.007, -1.417], [0.0, 2.004, 0.0], [0.0, 6.011, 0.0], [4.007, 2.004, 0.0], [4.007, 6.011, 0.0], [2.004, 6.011, 1.417], [2.004, 2.004, 1.417], [6.011, 6.011, 1.417], [6.011, 2.004, 1.417], [2.004, 8.014, 2.834], [2.004, 4.007, 2.834], [6.011, 8.014, 2.834], [6.011, 4.007, 2.834], [4.007, 4.007, 4.25], [4.007, 8.014, 4.25], [0.0, 4.007, 4.25], [0.0, 0.0, 4.25], [4.015, 6.011, 5.65], [4.029, 2.007, 5.67], [-0.03, 5.992, 5.664], [-0.016, 2.024, 5.671], [1.995, 6.051, 7.064], [2.002, 2.01, 7.09], [5.985, 6.05, 7.102], [6.013, 1.948, 7.126], [2.336, 4.039, 8.43], [6.158, 7.992, 8.532], [1.73, 0.017, 8.499], [5.976, 4.002, 8.747], [3.929, 7.87, 9.129], [0.224, 4.309, 9.292], [5.552, 3.964, 11.258], [0.618, 5.524, 11.508], [2.459, 2.395, 11.552], [7.153, 0.89, 11.575], [4.012, 7.082, 11.556], [2.343, 6.357, 13.03], [7.946, 7.195, 13.039], [1.551, 3.972, 13.038], [5.569, 7.996, 13.049], [4.77, 5.53, 13.054], [3.999, 3.17, 13.051], [7.13, 4.775, 13.07], [3.176, 0.758, 13.049], [6.368, 2.415, 13.07], [0.776, 1.589, 13.054], [5.561, 3.985, 14.733], [7.176, 0.76, 14.723], [0.771, 5.588, 14.724], [3.953, 7.179, 14.722], [2.361, 2.374, 14.722], [3.166, 4.774, 14.774], [6.365, 6.375, 14.78], [7.963, 3.187, 14.783], [4.772, 1.581, 14.784], [1.562, 7.974, 14.768], [3.962, 3.175, 16.477], [0.76, 1.569, 16.464], [5.565, 7.984, 16.471], [2.362, 6.383, 16.473], [7.173, 4.784, 16.476], [1.562, 3.976, 16.474], [6.371, 2.373, 16.474], [3.16, 0.772, 16.466], [7.974, 7.182, 16.47], [4.761, 5.583, 16.478], [3.964, 7.184, 18.231], [0.76, 5.579, 18.231], [5.567, 3.977, 18.23], [2.36, 2.374, 18.23], [7.169, 0.774, 18.229], [3.162, 4.778, 18.207], [7.972, 3.173, 18.203], [4.765, 1.574, 18.205], [1.559, 7.987, 18.204], [6.368, 6.382, 18.206], [4.767, 5.578, 19.947], [1.558, 3.976, 19.95], [6.368, 2.375, 19.949], [3.161, 0.776, 19.947], [7.971, 7.184, 19.945], [2.361, 6.382, 19.946], [7.171, 4.776, 19.948], [3.964, 3.176, 19.95], [0.757, 1.575, 19.949], [5.567, 7.988, 19.947], [4.763, 1.573, 21.688], [1.559, 7.982, 21.681], [6.371, 6.384, 21.681], [3.164, 4.782, 21.685], [7.972, 3.174, 21.698], [3.964, 7.183, 21.684], [0.756, 5.582, 21.686], [5.568, 3.978, 21.694], [2.359, 2.376, 21.697], [7.171, 0.771, 21.689], [5.566, 7.977, 23.409], [2.359, 6.39, 23.403], [7.172, 4.789, 23.418], [3.961, 3.183, 23.425], [0.759, 1.558, 23.424], [3.156, 0.761, 23.417], [7.973, 7.183, 23.415], [4.772, 5.591, 23.419], [1.564, 3.991, 23.416], [6.363, 2.365, 23.41]]}}], "notes_on_the_results": {"notes": ["in cells 1 and 2 the two interfaces together are rich in the semiconductor's anions, as the search could choose among a face's endings and add atoms; a real contact with fewer to draw on could have another barrier", "the search could add or remove atoms at the chemical potentials given, as if from a reservoir, and the interface energy includes what that gained; had the two crystals been their only source, with pure elements left over, the same cells would give 2.02 J/m², or less if those elements reacted in turn", "the calculated gap is 0.2 to 0.4 eV narrower than the measured one"]}, "run_times": ["structure search with the learned potential PET-MAD, 2 runs (157 to 218 atoms): 855 to 1,898 s each on 16 vCPUs (AMD EPYC).", "r²SCAN relaxation in our DFT code (218 atoms): 223 s on 60 vCPUs (AMD EPYC).", "r²SCAN single point in our DFT code (218 atoms): 888 s on 60 vCPUs (AMD EPYC).", "r²SCAN relaxation in our DFT code (157 atoms): 372 s on 16 vCPUs (Intel Xeon).", "r²SCAN single point in our DFT code (157 atoms): 206 s on 60 vCPUs (AMD EPYC)."]}